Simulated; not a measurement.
{"formula": "Pd4AuAl", "space_group": "C2/m", "property": "optical response and colour of a metal", "method": {"name": "r²SCAN", "program": "dft", "known_error": "In our tests on 21 metals, its reflectance near 633 nm missed the measured one by 4 percentage points in the median, but by 19 to 28 in copper, TiN and AuAl₂, and in an earlier test by 38 in VN."}, "notes": ["The spectrum is that of independent particles, without local fields or spin–orbit coupling. The free electrons' damping isn't calculated, but taken as 0.1 eV. The transitions between bands are smeared by 0.1 eV, and their lifetimes, which would smooth peaks and dips, are left out.", "A reflectance is a flat surface's at normal incidence, and the colour is that of its mirror reflection in daylight. They and ε are means over polarisations. The film is free-standing and has that mean ε, and the sunlight is AM1.5G. The sphere is far smaller than the wavelength, and a value for a range is a mean over photon energy.", "The lowest plasmon is taken as the first energy at which ε₁ rises through zero with an ε₂ under 2, or under 5 if that zero is sharp."], "values": {"unscreened_plasma_energy_of_free_electrons_eV": 5.27, "least_unscreened_plasma_energy_over_polarisations_eV": 4.86, "polarisation_of_plasmon_and_onset": "in the direction in which the crystal conducts best", "lowest_plasmon_eV": null, "interband_onset_eV": null, "reflectance_percent": {"450 nm": 53, "550 nm": 58, "633 nm": 63, "650 nm": 63}, "permittivity_at_633_nm": {"ε1": -8.5, "ε2": 16}, "interband_ε2": {"0.5 eV": 67, "0.75 eV": 40, "1 eV": 30, "1.25 eV": 26, "1.5 eV": 22, "2 eV": 15, "3 eV": 10, "5 eV": 5.3}, "plasmonic_quality_−ε1/ε2_at_633_nm": 0.52, "colour_CIELAB": {"L*": 81, "a*": 1, "b*": 5, "C*": 5}, "sunlight_absorbed_by_an_opaque_piece_percent": 34, "daylight_through_a_10_nm_film_percent": 29, "width_of_hyperbolic_range_eV": 0.0, "absorption_of_a_small_sphere_in_water_um2_per_um3": {"400 to 700 nm": 20, "700 to 1350 nm": 4.8}, "mean_interband_ε2_from_800_to_2500_nm": 34}, "structure": {"cell": {"a": 9.337, "b": 8.5, "c": 4.701, "beta": 103.85}, "sites": [["Pd", "8j", 0.1136, 0.1587, 0.3525], ["Pd", "8j", 0.1315, 0.3345, 0.8696], ["Au", "4i", 0.371, 0, 0.6313], ["Al", "4i", 0.1315, 0, 0.8644]], "relaxed_in": "r²SCAN", "starting_structure": "a calculated one from the Alexandria database"}, "ground_state": {"method": "r²SCAN", "program": "dft", "energy_above_hull_meV_per_atom": 32, "magnetic_order": "none"}, "notes_on_the_results": {"notes": ["The free electrons' plasma energy is 5.27 eV (5.5 at 6° from c, 5.4 along b and 4.9 nearly perpendicular to the bc plane). The plasmon is given for light polarised in the direction in which the crystal conducts best. That polarisation's ε₁ first rises through zero at 6.45 eV, but with an ε₂ of 4.2 that is too damped to count as a plasmon. With such a loss a zero counts only if its width is under a fifth of its energy, and this one's width is more than that energy. That polarisation has no plasmon up to 24 eV.", "For light polarised in the direction in which the crystal conducts best, the ε₂ of the transitions between bands is already over 1 at 0.3 eV, the lowest energy that is looked at, so no onset is given.", "At 633 nm, depending on the polarisation, the reflectance runs from 60 to 66%, a contrast of 6 points.", "The absorption of a small sphere of it in water has no strong, clear peak between 0.5 and 5 eV, but rises to 80 μm² per μm³ by 5 eV. The sphere's plasmon needs ε₁ near −3.5 and a small ε₂.", "From 6.34 eV to 6.52 eV, ε₁ is negative for one polarisation and positive for another, and that is the widest of several such stretches. But to count as hyperbolic it has to be larger in size than ε₂ in both, and no such range is 0.05 eV wide. Within that stretch it comes nearest at 6.42 eV, where ε is −0.06 + 4.1i at 30° from c and 0.06 + 4.3i at 16° from a."]}, "run_times": {"this_property": ["r²SCAN single point with independent-particle optics (12 atoms, 324 k-points, 192 bands, k·p interpolation between the k-points): 1.7 min on 16 vCPUs (AMD EPYC)."]}}